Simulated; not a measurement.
{"formula": "BaZn2GaGe", "space_group": "I4mm", "property": "orbital make-up of the electronic states", "method": {"name": "r²SCAN, with Löwdin's projections of the states", "program": "our DFT code", "known_error": "In our tests on 61 crystals, our DFT code and VASP agreed within 0.05 eV on a centre and 1 point on a share nine times in ten, but another choice of orbitals often changes a share by 10 to 60% of itself, and typically moves a centre by 0.1 eV, or by 0.3 for an early metal's d and 0.7 for a metal's p."}, "notes": ["Our DFT code projects the states on free atoms' orbitals, made orthogonal by Löwdin's method, and our own script averages over energy, so counts and shares are approximate.", "A shell's centre is the mean energy of the middle 80% of its filled states, over all its element's atoms, and its marks are the means around their 10% and 90% points. Its count includes its share of the bonds, so a formally empty shell has one too.", "In our tests against measurement (in arXiv:1505.05245 and arXiv:2007.11150), r²SCAN put the d states of Zn and Cd 1.6 to 3.2 eV too high.", "Energies are from the Fermi level, and states are counted down to −17 eV. A shell may have gaps between its marks, so its centre is a mean and needn't be a level. Weight in a distant band can pull a mark far out, and the centre too.", "Densities of states are of both spins, and are converged to about 5%, except beside narrow peaks and in dips. Those at the Fermi level are averaged over about 0.1 eV, so beside a steep edge they take in its tail.", "The rest of the states lies in shells that aren't named, such as most elements' outer s, or in no orbital, as between the atoms. Most metals' empty p shells aren't projected on, so their neighbours' counts and shares take in part of that weight.", "The empty d shell of Ba is projected on for the shares, and not for the counts.", "The d shell of Ba is wide enough to take in part of the neighbours' states, so its weight at the Fermi level can be too high.", "These states are calculated without spin–orbit coupling, which would split Ba 5p."], "values": {"filled_shells": {"Ba 5p": {"electrons_per_atom": 6.0, "centre_eV": -13.36, "lower_mark_eV": -13.6, "upper_mark_eV": -12.1}, "Zn 3d": {"electrons_per_atom": 10.0, "centre_eV": -7.37, "lower_mark_eV": -7.7, "upper_mark_eV": -7.1}, "Ga 4s": {"electrons_per_atom": 1.5, "centre_eV": -6.22, "lower_mark_eV": -8.7, "upper_mark_eV": -2.4}, "Ga 4p": {"electrons_per_atom": 3.1, "centre_eV": -2.41, "lower_mark_eV": -7.7, "upper_mark_eV": -0.4}, "Ge 4s": {"electrons_per_atom": 1.6, "centre_eV": -8.35, "lower_mark_eV": -9.9, "upper_mark_eV": -3.6}, "Ge 4p": {"electrons_per_atom": 3.8, "centre_eV": -2.46, "lower_mark_eV": -6.2, "upper_mark_eV": -0.7}}, "states_at_the_fermi_level_per_eV_per_atom": 0.33, "mean_states_per_eV_per_atom_in_ranges_from_the_fermi_level": {"−1.5 to 0 eV": 0.48, "−0.3 to 0 eV": 0.38, "0 to 0.3 eV": 0.26, "0 to 1.5 eV": 0.26}, "shares_at_the_fermi_level_percent": {"Ga 4p": 32, "Ba 5d": 24, "Ge 4p": 24, "Ga 4s": 2, "Zn 3d": 2, "Ge 4s": 2, "the rest": 16}, "states_at_the_fermi_level_per_eV_per_atom_of_its_element": {"Ba 5d": 0.4, "Zn 3d": 0.013, "Ga 4s": 0.027, "Ga 4p": 0.52, "Ge 4s": 0.025, "Ge 4p": 0.39}}, "structure": {"cell": {"a": 4.475, "c": 10.829}, "sites": [["Ba", "2a", 0, 0, 0], ["Zn", "4b", 0, 0.5, 0.2483], ["Ga", "2a", 0, 0, 0.6233], ["Ge", "2a", 0, 0, 0.3794]], "relaxed_in": "r²SCAN", "starting_structure": "a calculated one from the Open Quantum Materials Database"}, "ground_state": {"method": "r²SCAN", "program": "our DFT code", "energy_above_hull_meV_per_atom": 11, "magnetic_order": "none"}, "notes_on_the_results": {"notes": ["Within 1.5 eV of the Fermi level the density of states, per eV and atom and averaged over about 0.1 eV, is highest (0.71) at −1.40 eV. It stays above half of that from −1.88 to −0.03 eV, which reaches beyond those 1.5 eV. Within 1.5 eV of the Fermi level it is lowest (0.16) at +0.95 eV."]}, "run_times": {"this_property": ["Our DFT code, r²SCAN single point with density of states, 2 runs (5 atoms, 9×9×9 k-mesh, 16×16×16 k-mesh for the density of states): 54 to 58 s each on 4 vCPUs (AMD EPYC).", "Of these, the runs added for the analysis of the shells (methods run: r²SCAN) used 3.6 vCPU-minutes.", "Of these, the runs added for the analysis of the Fermi level (methods run: r²SCAN) used 3.9 vCPU-minutes.", "A calculation may also rest on runs that weren't added for it."]}}